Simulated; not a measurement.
{"formula": "EuCrO4", "space_group": "I4_1/amd", "property": "electronic permittivity and Born charges", "method": {"name": "HSE06 perturbation theory, with the ions held, on the structure from r²SCAN, in its magnetic order", "program": "dft", "known_error": "In our tests of HSE06 on 15 magnetic insulators, beside four in which it gave no value or didn't finish, the electronic permittivity was typically 6% from the measured one, and no crystal's mean error was much over 10%, except in two compounds of Eu, whose values were 20 and 51% too high."}, "notes": ["HSE06, or a U, can also open a gap in a crystal that is really a metal, and an insulator's response then doesn't apply to it.", "The indices and the reflectance, at normal incidence, hold well below the gap and above the vibrations, and the polarisability is by Clausius and Mossotti's relation. A single permittivity is a mean over directions, and the single index and the reflectance follow from the mean electronic permittivity. The principal indices are listed lowest first, and the birefringence is their spread.", "Tensors have x along a and y in the plane of a and b, and a Born tensor is that of the atom at its site's listed position, with a row for each direction of the field.", "The structure's stability wasn't tested in HSE06.", "The remaining notes are on the crystal's structure and ground state.", "r²SCAN can make the volume of a compound of divalent Eu 5% too small. It also binds trivalent Eu too weakly, by about 0.6 eV for each Eu atom beyond its usual error, in our test against measurement.", "r²SCAN can give a metal moments that are too large, or that the real one lacks, and can choose the wrong order."], "caution": "Some of these results are doubtful; see the notes after them.", "values": {"electronic_permittivity": 5.88, "refractive_index": 2.42, "principal_refractive_indices": [2.169, 2.169, 2.868], "birefringence": 0.699, "reflectance_below_the_gap": 0.173, "electronic_polarisability_Å3_per_formula_unit": 12.6, "electronic_permittivity_tensor": [[4.71, 0, 0], [0, 4.71, 0], [0, 0, 8.22]], "born_charges_e": [{"site": "Eu", "mean": 5.04, "tensor": [[4.43, 0, 0], [0, 4.43, 0], [0, 0, 6.24]]}, {"site": "Cr", "mean": 4.5, "tensor": [[3.22, 0, 0], [0, 3.22, 0], [0, 0, 7.06]]}, {"site": "O", "mean": -2.38, "tensor": [[-0.73, 0, 0], [0, -3.1, -1.18], [0, -1.6, -3.32]]}]}, "structure": {"origin_choice": 2, "cell": {"a": 7.328, "c": 6.371}, "sites": [["Eu", "4a", 0, 0.75, 0.125], ["Cr", "4b", 0, 0.25, 0.375], ["O", "16h", 0, 0.071, 0.2138]], "relaxed_in": "r²SCAN", "starting_structure": "a measured one from the Crystallography Open Database"}, "ground_state": {"method": "r²SCAN", "program": "dft", "energy_above_hull_meV_per_atom": 0, "magnetic_order": "ferromagnetic"}, "notes_on_the_results": {"notes": ["For one entry of the Born tensor of the site Cr, PBEsol+U, on its own structure, gives 3.69 e and HSE06 gives 7.06 e. So large a difference is rare in our runs, and either calculation's Born charges may be far off, as may any figure that rests on them.", "The crystal has no gap in r²SCAN, and a separate run found one of 0.86 eV in HSE06.", "Where the gap without exact exchange is narrow or closed, as it is here, HSE06's electronic permittivity can be far off.", "The remaining notes are on the crystal's structure and ground state.", "Its Eu has a moment of about 6 μB, which marks it as trivalent, or nearly so. The real trivalent ion has no moment in its ground state, since its orbital moment, which is left out here, cancels its spin. r²SCAN also puts its one empty majority-spin 4f level at or just above the Fermi level, which closes any real gap or makes it far too narrow.", "The Cr ions lie on a symmetry axis and, by a rough count from the net moment, may have their d level partly filled, and no run started from a Jahn–Teller distortion that alternates from ion to ion. So r²SCAN could have missed a gap that needs such a distortion, or an order of the orbitals or charges.", "r²SCAN puts europium's filled 4f states too high, which often closes a gap, and then makes its magnetic order unreliable. In that functional the crystal's electrons nearly fill whole bands, so the real one may well be a semiconductor."]}, "run_times": {"this_property": ["HSE06 single point (12 atoms, 45 k-points, spin-polarised): 25 s on 16 vCPUs (AMD EPYC).", "HSE06 DFPT permittivity and Born charges with their ground state (12 atoms, 45 k-points, further k-points of its own for the field's response, spin-polarised): 6.0 min on 32 vCPUs (AMD EPYC).", "Together these used 3.3 vCPU-hours."]}}